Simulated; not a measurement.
{"formula": "Dy2Pd2In", "space_group": "P4/mbm", "property": "surface energy and work function", "of": {"face": "(1 1 0)", "termination": "half a plane of In, with Dy at 0.83 Å beneath it as cut"}, "method": {"name": "r²SCAN on a slab", "program": "our DFT code", "known_error": "In our r²SCAN tests, work functions were 0.2 eV too low on average and up to 0.7 (37 faces of 16 crystals), and five elements' mean surface energies within 21% of measurement; compounds' are untested."}, "notes": ["The surface stress is rough: in our test on one face of a metal, it went from 0.8 to 1.9 N/m with the mesh and the thickness.", "The cut leaves half of one plane on each side, and a face that ends in a whole plane can have very different values.", "The cut breaks 20.1 Dy–In (3.38 Å), 10.0 Dy–Pd (2.83 Å) and 10.0 Pd–In (3.03 Å) bonds per nm², for the two new faces together.", "The slab is bare and stoichiometric. A learned potential (PET-OMat) chose its cut and starting positions, from which r²SCAN relaxed it. A reconstruction may have been missed, and no other thickness was tried.", "The remaining notes are on the crystal's structure and ground state.", "Dy is calculated as trivalent, with its 4f electrons held in the core, so their moment and levels are left out. Its PAW file is pslibrary's, regenerated with an added f projector that was set by agreement with VASP."], "caution": "The crystal's structure or ground state is in some doubt; see the notes after the results.", "values": {"surface_energy_J_per_m2": 1.39, "work_function_eV": 3.85, "tensile_surface_stress_averaged_over_directions_N_per_m": 1.1, "outer_atoms_move_out_from_slab_middle_A": {"In": -0.15}}, "structure": {"cell": {"a": 7.695, "c": 3.665}, "sites": [["Dy", "4g", 0.1741, 0.6741, 0], ["Pd", "4h", 0.3724, 0.8724, 0.5], ["In", "2b", 0, 0, 0.5]], "relaxed_in": "r²SCAN", "starting_structure": "a calculated one from the Materials Project", "slab": {"atoms": 30, "thickness_A": 16.3, "surface_cell": {"a": 3.67, "b": 10.88, "gamma": 90.0}}}, "ground_state": {"method": "r²SCAN", "program": "our DFT code", "energy_above_hull_meV_per_atom": 0, "magnetic_order_without_4f_moments": "none"}, "notes_on_the_results": {"notes": ["Another cut of this face gives 1.33 J/m², as the mean of its two sides.", "Another cut of this face gives 1.36 J/m², as the mean of its two sides.", "The remaining notes are on the crystal's structure and ground state.", "Learned potentials relaxed some other structures of this formula and put them higher, and DFT didn't calculate them, so one may still be lower."]}, "run_times": {"this_property": ["The learned potential PET-OMat, first guess at the structure, which DFT may not use (10 atoms): 9 s on 4 vCPUs (AMD EPYC).", "The learned potential PET-OMat, screening and relaxations of candidate slabs, 3 runs (at most 112 atoms): from 49 s (1 face) to 3.4 min (10 faces) on 16 vCPUs (AMD EPYC), summing to 5.2 min.", "Our DFT code, r²SCAN relaxation in a fixed cell, 6 runs (cell with vacuum): from 44 s (20 atoms, 50 k-points, 5 steps) to 5.0 min (60 atoms, 20 k-points, 5 steps) on 16 vCPUs (AMD EPYC), summing to 11 min.", "Our DFT code, r²SCAN single point, 11 runs: from 17 s (10 atoms, 1,080 k-points) to 3.3 min (60 atoms, 45 k-points, cell with vacuum) on 16 vCPUs (AMD EPYC), summing to 12 min.", "Together these used 7.3 vCPU-hours.", "These runs were for 6 cuts of its faces together."]}}